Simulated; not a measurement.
{"property": "capture of carriers at a defect's level", "host": "wurtzite AlN", "formula": "AlN", "space_group": "P6_3mc", "defect": "Ir on a site of Al", "symbol": "Ir_Al", "level": "(+1/0)", "series": ["Capture at the levels of Ir_Al in wurtzite AlN", "Capture at the (+1/0) level of Ir_Al in wurtzite AlN, alone and with a neighbouring defect", "Capture at the (+1/0) level of defects on a site of Al in wurtzite AlN", "Capture at the (+1/0) level of Ir on a cation's site, in several hosts"], "method": "Every value is calculated by DFT, and not measured, in our plane-wave PAW DFT code. Each is under its method's name: the screened hybrid HSE06; DD-r²SCAN, which is r²SCAN with a share of 1/ε∞ = 0.236 of unscreened exact exchange; the middle-range hybrid HISS; or plain r²SCAN, whose gap is too narrow. The cell has 160 sites, on r²SCAN's lattice, with one mean-value k-point and smooth cutoffs centred on 480 eV (HSE06 and HISS) and 570 eV (DD-r²SCAN and r²SCAN). Each charge's start came from a search of many sites, shapes and spins in r²SCAN and HSE06. HSE06 relaxed those starts. To find two states that a downhill path joins, one charge's structure is then given the other charge and relaxed. Each method relaxed both states at those spins, and followed each along the line through the minima, with closed shells kept unpolarised. Lower electronic states were searched for at both minima's structures, and not at the other points. The points take a looser SCF tolerance than the default, which moved a test's energy by under 0.2 meV. Where the carrier leaves its orbital on the defect, the difference of the two curves is extended as a straight line. Levels have Kumagai and Oba's correction (Phys. Rev. B 89, 195205), and count from that method's own band edges. The ions beyond the cell are added, as a second vibration that a point charge displaces, to the relaxation energies, Huang–Rhys factors, light, barriers and cross-sections. Cross-sections follow Alkauskas, Yan and Van de Walle (Phys. Rev. B 90, 075202), on each method's anharmonic curves. All take HSE06's electron–phonon coupling with the bands within 26 meV of the edge, uncorrected for the cell's charge, and a point charge's Sommerfeld factor at HSE06's harmonic mean mass. That analysis is by our own code. There is no spin–orbit coupling, dispersion term, vibrational entropy or narrowing of the gap by vibrations.", "lab_check": {"result": "This kind missed most of the marks that were set before it was compared with measurements. Only its levels passed. The figures are HSE06's, mostly for Si, Ge and GaN, and no gate oxide or silicon nitride was checked.", "levels": "Passed in HSE06 and DD-r²SCAN, and missed in the other two. 55 of 57 were found, and missed by 0.13 eV on average (10% of the gap), and by up to 0.67. DD-r²SCAN's missed by 0.13, HISS's by 0.18 and r²SCAN's by 0.28. Differences within a host missed by 0.14 eV, which is 90% of their mean size, though those over 0.2 eV had the right sign in 93% of pairs. The only three in oxides (Ga₂O₃ and ZnO) were all about 0.4 eV too shallow (34 to 71% of their depth). HSE06's gaps of GaN and AlN are 8% too narrow, and the other hybrids' 5 to 16% too wide. Oxides' gaps may be further off.", "relaxation_energies": "Missed. 20 were too large by 0.17 eV on average (53% of the measured mean), as an offset and not a factor, and the other hybrids' were larger still. In GaN about 0.07 eV of that comes from how the measured ones are defined. Changes within a host were good to 28%, and those over 0.1 eV had the right sign in 96% of pairs. Ten phonon energies were 37% too low, largely as they leave out the ions beyond the cell.", "light": "Missed. All 16 energies were too low, by 0.45 eV on average (17%; DD-r²SCAN's missed by 12% and HISS's by 11%) and by up to 1.3 in ZnO, though changes over 0.2 eV within a host all had the right sign. Ten widths in GaN were within 11% on average, but their order was unreliable.", "cross_sections": "Missed badly. 30 of 44 got a value. The 16 that release under three times their relaxation energy were off by a median factor of 10, and by up to 10⁵. The other 14 were off by a median factor of about 6,000, and by up to 10¹⁰ or more, nearly all too low, as were all 7 at attractive centres.", "barriers": "Missed. The cross-sections' own had a value for only 11, which missed by 0.02 eV on average, or as much as their size. Of the 16 classical barriers on the curves, 8 were under 0.1 eV, and the rest were 0.12 to 2.3 eV. So a high barrier or a small cross-section here doesn't show that the real capture is slow."}, "known_error": "A random sample, of 69 levels of 25 defects, was repeated in HSE06 in a cell about twice as large, at one k-point. In gaps over 2 eV the levels moved by 0.3% of the gap on average, the relaxation energies by 1.5% of their mean and the barriers by 5% of theirs. In narrower gaps those were 1.3%, 7% and 27%, the last mostly in a few cases. Cross-sections typically moved under twofold, but at worst by over 10⁵ (in Ge). By the later, fuller set of those repeats, about one in nine distances between the minima, and one in seven Huang–Rhys factors, moved by 10% or more. Searching 26 crossings in all coordinates changed their barriers by about 20% of their mean, and lowered 5 by over 0.1 eV. In a small cell, VASP's HSE06 repeated 172 sums of the two relaxation energies to 0.3% of their mean in the wider gaps, and to 0.5% in the narrower. In one more it ended in another electronic state, and was 55% higher. A barrier that rests on an extended curve is rough. Searching 47 defects again, with three times the random moves, found a state that was over 0.1 eV lower at 5 of their 154 stable charges (3%), all in oxides.", "definitions": "Q is the mass-weighted distance along the straight line from the higher charge's minimum (x = 0) to the lower's (x = 1). A charge's relaxation energy is its energy at the other's structure above its own minimum. Its phonon energy is from the cell's curvature along Q about that minimum, and its Huang–Rhys factor counts the phonons in its relaxation. A barrier on the curves is the least classical energy at which the two states meet, with the carrier at its band's edge. Tunnelling or a crossing off the line can make a real activation energy far lower, and a repulsive centre's field adds to it. Marcus's is (released − λ)²/4λ, for the mean relaxation energy λ, where the two are within twofold. A capture is inverted if it releases more than the final charge's relaxation energy. Light's energies are vertical ones, between the level and that band's edge. They're given where they lie in the gap and both charges keep the carrier on the defect, and don't show that it glows. A width is at half height, for a Gaussian. It takes one vibration along the line for all those in the cell, and so is narrower than they would give wherever soft and stiff ones both take part. A cross-section is for direct capture by many phonons alone, into one final structure, and is the coefficient over √(3kT/m), with the density-of-states mass. It leaves out capture through excited or hydrogen-like states, other vibrations, Auger capture and light, so a real one can be far larger. The carrier is taken to be in its band, though many oxides trap holes by themselves. A host's atom between the sites, with an empty site beside it, has sometimes just swung aside by about 1 Å, with its bonds whole. A small v is a vacancy.", "band_gap_eV": {"HSE06": 5.59, "DD-r²SCAN": 6.65, "HISS": 6.62, "r²SCAN": 4.91}, "level_above_valence_band_eV": {"HSE06": 2.3, "DD-r²SCAN": 2.7, "HISS": 2.62, "r²SCAN": 1.84}, "distance_between_the_minima_u½Å": {"HSE06": 1.41, "DD-r²SCAN": 1.4, "HISS": 1.39, "r²SCAN": 1.42}, "longest_move_of_an_atom_Å": {"HSE06": 0.12, "DD-r²SCAN": 0.12, "HISS": 0.12, "r²SCAN": 0.11}, "part_of_each_relaxation_energy_from_ions_beyond_the_cell_eV": 0.2, "states": [{"charge": 1, "net_spin_μB": 1, "structure_in_HSE06": "One Ir lies on a 4-fold site of Al, with 4 N at 1.97 to 2.06 Å.", "relaxation_energy_eV": {"HSE06": 0.7, "DD-r²SCAN": 0.73, "HISS": 0.77, "r²SCAN": 0.65}, "phonon_energy_meV": {"HSE06": 47, "DD-r²SCAN": 48, "HISS": 51, "r²SCAN": 44}, "Huang_Rhys_factor": {"HSE06": 13.0, "DD-r²SCAN": 13.0, "HISS": 13.0, "r²SCAN": 12.0}}, {"charge": 0, "net_spin_μB": 2, "structure_in_HSE06": "One Ir lies on a 4-fold site of Al, with 4 N at 2.06 to 2.07 Å.", "relaxation_energy_eV": {"HSE06": 0.73, "DD-r²SCAN": 0.76, "HISS": 0.8, "r²SCAN": 0.68}, "phonon_energy_meV": {"HSE06": 47, "DD-r²SCAN": 48, "HISS": 51, "r²SCAN": 44}, "Huang_Rhys_factor": {"HSE06": 13.0, "DD-r²SCAN": 13.0, "HISS": 14.0, "r²SCAN": 13.0}}], "electron_capture": {"reaction": "Ir_Al(+1) + e⁻ → Ir_Al(0)", "centre": "attractive", "energy_released_eV": {"HSE06": 3.3, "DD-r²SCAN": 3.95, "HISS": 3.99, "r²SCAN": 3.06}, "barrier_rests_on_an_extended_curve_in": "HSE06, DD-r²SCAN, HISS and r²SCAN", "barrier_on_the_curves_eV": {"DD-r²SCAN": "over 2.5", "HISS": "over 2.5"}, "Marcus's_barrier_eV": {"HSE06": 2.32, "DD-r²SCAN": "over 2.5", "HISS": "over 2.5", "r²SCAN": 2.16}, "emitted_light_eV": {"HSE06": 2.57, "DD-r²SCAN": 3.19, "HISS": 3.19, "r²SCAN": 2.38}, "its_width_at_0_K_eV": {"HSE06": 0.52, "DD-r²SCAN": 0.53, "HISS": 0.55, "r²SCAN": 0.5}, "absorbed_light_that_frees_the_carrier_eV": {"HSE06": 4.0, "DD-r²SCAN": 4.68, "HISS": 4.76, "r²SCAN": 3.71}, "doubts_on_the_cross_section": "In HSE06 the capture releases over three times its relaxation energy, where one vibration gives far too little, and other routes usually take over. The coupling along the line is very weak, as it is where symmetry forbids it, so other vibrations, or a band just past the edge, may carry the capture. An attractive centre often captures much faster through its hydrogen-like states.", "direct_multiphonon_cross_section_at_300_K_cm²": {"HSE06": "under 1e-24", "DD-r²SCAN": "under 1e-24", "HISS": "under 1e-24", "r²SCAN": "under 1e-24"}, "in_HSE06": {"coupling_eV_per_u½Å": 0.0004, "coupling_taken_at": "Ir_Al(0)", "Sommerfeld_factor_at_300_K": 11.0}}, "hole_capture": {"reaction": "Ir_Al(0) + h⁺ → Ir_Al(+1)", "centre": "neutral", "energy_released_eV": {"HSE06": 2.3, "DD-r²SCAN": 2.7, "HISS": 2.62, "r²SCAN": 1.84}, "barrier_rests_on_an_extended_curve_in": "HSE06, DD-r²SCAN, HISS and r²SCAN", "Marcus's_barrier_eV": {"HSE06": 0.87, "DD-r²SCAN": 1.28, "HISS": 1.07, "r²SCAN": 0.52}, "emitted_light_eV": {"HSE06": 1.59, "DD-r²SCAN": 1.97, "HISS": 1.85, "r²SCAN": 1.2}, "its_width_at_0_K_eV": {"HSE06": 0.5, "DD-r²SCAN": 0.51, "HISS": 0.52, "r²SCAN": 0.47}, "absorbed_light_that_frees_the_carrier_eV": {"HSE06": 3.03, "DD-r²SCAN": 3.46, "HISS": 3.43, "r²SCAN": 2.53}, "doubts_on_the_cross_section": "In HSE06 the capture releases over three times its relaxation energy, where one vibration gives far too little, and other routes usually take over. The coupling along the line is very weak, as it is where symmetry forbids it, so other vibrations, or a band just past the edge, may carry the capture.", "direct_multiphonon_cross_section_at_300_K_cm²": {"HSE06": "under 1e-24", "DD-r²SCAN": "under 1e-24", "HISS": "under 1e-24", "r²SCAN": 6e-24}, "in_HSE06": {"coupling_eV_per_u½Å": 0.0001, "coupling_taken_at": "Ir_Al(+1)", "Sommerfeld_factor_at_300_K": 1.0}}, "agreement_between_methods": {"the_level_lies": {"in the gap's lower half": "HSE06, DD-r²SCAN, HISS and r²SCAN"}, "the_lower_barrier_on_the_curves_is": {"the hole's": "HSE06, DD-r²SCAN, HISS and r²SCAN"}, "the_electron's_capture_is": {"inverted": "HSE06, DD-r²SCAN, HISS and r²SCAN"}, "the_hole's_capture_is": {"inverted": "HSE06, DD-r²SCAN, HISS and r²SCAN"}, "range_of_λ_among_the_hybrids_as_percent_of_its_mean": 9}, "atoms_in_HSE06": {"orbital_that_takes_the_carrier": "By Löwdin's projections at x = 0.5 and one k-point, which can make like atoms differ, it has 47% on Ir1 (mostly d), 15% on N2 (mostly p), 15% on N3 (mostly p) and 6% on N1 (mostly p), and 1% on the half of the atoms that is furthest from the defect.", "bonds_and_near_distances_that_change_most_Å_from_+1_to_0": ["N1–Ir1 1.971 → 2.066", "N2–Ir1 1.986 → 2.069", "N3–Ir1 1.986 → 2.067", "N3–Al2 1.925 → 1.849", "N2–Al3 1.925 → 1.848", "Al1–N1 1.917 → 1.877"], "columns": "atom | place at x = 0, in Å from the defect's middle | move to x = 1, in Å | moments at x = 0 and 1, in μB | Bader charges likewise", "nearest_atoms": ["Ir1 | 0.00 0.00 0.00 | 0.00 -0.06 0.04 | 0.57 1.21 | 1.14 0.88", "N1 | 0.00 1.93 -0.38 | 0.00 0.02 -0.01 | 0.09 0.14 | -2.03 -2.13", "N2 | -1.63 -1.07 -0.38 | -0.12 -0.01 -0.01 | 0.08 0.15 | -1.97 -2.13", "N3 | 1.63 -1.07 -0.38 | 0.12 -0.01 -0.01 | 0.08 0.15 | -1.97 -2.13", "N4 | 0.00 -0.05 2.06 | 0.00 -0.02 0.05 | 0.02 0.02 | -1.99 -2.05", "Al1 | 0.00 1.80 -2.29 | 0.00 -0.01 0.04 | 0.01 0.01 | 2.48 2.48", "Al2 | 3.14 -0.07 0.25 | 0.01 0.01 -0.01 | 0.01 0.03 | 2.48 2.48", "Al3 | -3.14 -0.06 0.25 | -0.01 0.00 -0.01 | 0.01 0.03 | 2.48 2.48"]}, "curves_in_HSE06": {"columns": "x | Q in u½Å | the cell's energy in eV above its own minimum, of Ir_Al(+1) | of Ir_Al(0). Brackets mark a point that the curve leaves out, as one charge's electrons are changing their state there or before it, and a dash one that wasn't obtained.", "points": ["-2.14 | -3.03 | 2.612 | –", "-1.59 | -2.25 | 1.410 | (3.632)", "-1.06 | -1.49 | 0.608 | 2.274", "-0.52 | -0.74 | 0.145 | 1.236", "0.00 | 0.00 | 0.000 | 0.531", "0.25 | 0.35 | 0.032 | 0.298", "0.50 | 0.71 | 0.128 | 0.132", "0.75 | 1.06 | 0.286 | 0.033", "1.00 | 1.41 | 0.504 | 0.000", "1.52 | 2.14 | (1.067) | 0.138", "2.07 | 2.93 | – | 0.597", "2.65 | 3.75 | – | 1.395", "3.26 | 4.61 | – | 2.593"]}, "host_crystal": {"primitive_cell_Å": ["3.1071 0.0000 0.0000", "-1.5536 2.6908 0.0000", "0.0000 0.0000 4.9789"], "supercell_matrix": [[-4, 0, 0], [1, -2, 2], [2, 5, 0]], "nearest_image_Å": 12.4, "means_over_directions_in_r²SCAN": {"optical_permittivity": 4.24, "static_permittivity": 8.23, "mean_longitudinal_optical_phonon_meV": 113}, "masses_of_one_band_and_valley_in_HSE06": {"electron": {"density_of_states": 0.3, "harmonic_mean": 0.3}, "hole": {"density_of_states": 1.6, "harmonic_mean": 0.64}}}, "run_times": ["HSE06 relaxation and search for lower electronic states in our DFT code, 3 runs (160 atoms): 26 to 37 s each on one H100.", "HSE06 in our DFT code: both charges' relaxations, the points of both curves, and the searches for lower electronic states (160 atoms): 188 s on one H100.", "HSE06 relaxation of the perfect supercell, and band edges in the primitive cell, in our DFT code (160 atoms): 16 s on one H200.", "HSE06 electron–phonon couplings with the band edges in our DFT code (160 atoms): 111 s on one H100.", "DD-r²SCAN in our DFT code: both charges' relaxations, the points of both curves, and the searches for lower electronic states (160 atoms): 260 s on one H100.", "DD-r²SCAN relaxation of the perfect supercell, and band edges in the primitive cell, in our DFT code (160 atoms): 19 s on one H100.", "HISS in our DFT code: both charges' relaxations, the points of both curves, and the searches for lower electronic states (160 atoms): 231 s on one H100.", "HISS relaxation of the perfect supercell, and band edges in the primitive cell, in our DFT code (160 atoms): 34 s on one H200.", "r²SCAN in our DFT code: both charges' relaxations, the points of both curves, and the searches for lower electronic states (160 atoms): 797 s on 32 vCPUs (AMD EPYC 9755).", "r²SCAN relaxation of the perfect supercell, and band edges in the primitive cell, in our DFT code (160 atoms): 27 s on 32 vCPUs (Intel Xeon)."]}